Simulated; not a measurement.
{"formula": "GdIn3", "space_group": "Pm-3m", "property": "relaxed structure and ground state", "method": {"name": "BEEF-vdW", "program": "VASP 6.6.1", "in_general": "The crystal is relaxed with density functional theory in VASP, a plane-wave PAW code, using BEEF-vdW, a nonlocal van der Waals functional that was trained on molecules, solids and surfaces, with spin. DFT starts from a learned potential's guess (PET-MAD or PET-OMat) where that lies near the starting structure, and from the starting structure too where the guess goes far. A few collinear magnetic orders are tried wherever a moment survives, and the relaxation keeps the starting symmetry unless such an order lowers it. All this is at 0 K, for perfectly ordered crystals, without zero-point energy, spin–orbit coupling or a Hubbard U. VASP gives the energies, forces and stresses, and our own optimiser moves the atoms and the cell, with the stress corrected for the finite cutoff."}, "values": {"volume_Å3_per_atom": 26.22, "density_g_per_cm3": 7.94, "formation_energy_eV_per_atom": -0.409, "band_gap_eV": 0.0, "magnetic_order": "antiferromagnetic", "net_spin_moment_μB_per_formula_unit": 0.0, "largest_atomic_spin_moment_μB": 7.0}, "structure": {"cell": {"a": 4.716}, "sites": [["Gd", "1a", 0, 0, 0], ["In", "3c", 0, 0.5, 0.5]], "relaxed_in": "BEEF-vdW", "starting_structure": "a calculated one from the Materials Project", "before_relaxation": {"space_group": "Pm-3m", "cell": {"a": 4.639}, "sites": [["Gd", "1a", 0, 0, 0], ["In", "3c", 0, 0.5, 0.5]]}}, "notes_on_the_results": {"notes": ["Relaxed GdIn₃: space group Pm-3m, 4 atoms in the primitive cell, 26.22 Å³ per atom, 7.94 g/cm³", "Neighbours: Gd has 12 In at 3.33 Å [cuboctahedron]. In has 4 Gd at 3.33 Å and 8 In at 3.33 Å [cuboctahedron].", "Formation energy: −0.409 eV per atom, from hcp Gd (space group P6_3/mmc, antiferromagnetic in BEEF-vdW, unlike the real metal) and tetragonal In (space group I4/mmm).", "Magnetism: antiferromagnetic, with no net moment. Spins are opposed in 1/3 of the Gd–Gd pairs at 4.72 Å and in 2/3 at 6.67 Å. The spins form alternating (100) layers, 4.7 Å apart. The moments within atomic spheres, whose radii are about 0.4 of each atom's shortest bond and so grow with it, are Gd ±7.00 μB.", "This is the lowest state found from four collinear starts. On the structure relaxed from parallel spins, rougher runs with fewer k-points give the states these energies in meV per Gd, by the share of Gd–Gd pairs that are opposed: this order (1/3 at 4.72 Å), −14.1; 2/3 at 4.72 Å, −13.2; parallel, 0; all at 4.72 Å, +3.0. With the full k-points, and relaxed only where that promised a gain, this state lies 14.6 meV per Gd below parallel spins. Relaxing this order promised next to no gain, so its structure is the one to which the parallel start relaxed.", "Band gap (BEEF-vdW): none, so it is a metal. The density of states at the Fermi level, averaged over about 0.1 eV, is 0.64 per eV per atom."]}, "run_times": {"this_calculation": ["VASP, BEEF-vdW single point, 6 runs (spin-polarised): from 20 s (4 atoms, 54 k-points, light settings) to 5.8 min (8 atoms, 512 k-points) on 16 vCPUs, summing to 11 min.", "The learned potential PET-OMat, finite-difference Hessian to precondition DFT's relaxation, 3 runs (4 atoms): 9 to 10 s each on 4 vCPUs (AMD EPYC), summing to 28 s.", "VASP, BEEF-vdW relaxation, 3 runs (4 atoms, spin-polarised, 3 steps): from 2.0 min (256 k-points) to 4.2 min (1,024 k-points) on 16 vCPUs, summing to 9.7 min.", "VASP, BEEF-vdW single point with band energies (8 atoms, 512 k-points, bands at 65 k-points, spin-polarised): 10 min on 16 vCPUs (AMD EPYC).", "Together these used 8.4 vCPU-hours."]}}